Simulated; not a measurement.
{"formula": "Hf2RuRh", "space_group": "Fm-3m", "property": "relaxed structure and formation energy", "method": {"name": "r²SCAN", "program": "dft", "known_error": "On alloys and other crystals with few anions or none in our tests, it missed measured formation enthalpies by 0.05 eV per atom and volumes by 1.5% on average. Its competing phases and elements may have used any of our builds. Put on one zero, their energies agreed within 0.13 meV per atom in nine of ten, but about one magnetic run in fifty ended in another state."}, "notes": ["A learned potential took the relaxation's first steps, and DFT finished it. No distortion of lower symmetry was looked for, except any that an order of spins or orbitals brings, so the crystal may be unstable against one.", "The values with spin–orbit coupling rest on a further run, with no atom moved. All the others leave it out.", "The hull is built from a list of measured and predicted phases of these elements, in the same method. Most of those were relaxed by a learned potential and then loosely by DFT, which in a few left the potential's cell as it was.", "In our tests the cohesive energies of 22 transition metals missed by 0.4 eV per atom on average, and a compound carries its elements' errors in proportion.", "The states at the Fermi level are averaged over about 0.1 eV.", "The formation energy is relative to hcp Hf, hcp Ru and fcc Rh.", "Our list of phases has no other structure of this formula, so none was compared.", "The relaxed crystal is itself among the listed phases, one from the Materials Project."], "structure": {"cell": {"a": 6.481}, "sites": [["Hf", "8c", 0.25, 0.25, 0.25], ["Ru", "4a", 0, 0, 0], ["Rh", "4b", 0.5, 0.5, 0.5]], "relaxed_in": "r²SCAN", "before_relaxation": {"source": "a calculated one from the Materials Project", "space_group": "Fm-3m", "cell": {"a": 6.474}, "sites": [["Hf", "8c", 0.25, 0.25, 0.25], ["Ru", "4a", 0, 0, 0], ["Rh", "4b", 0.5, 0.5, 0.5]]}}, "values": {"formation_energy_eV_per_atom": -0.851, "energy_above_hull_meV_per_atom": 54, "cohesive_energy_eV_per_atom": 6.97, "band_gap_eV": 0.0, "states_at_fermi_level_per_eV_per_atom": 0.74, "unenhanced_sommerfeld_coefficient_mJ_per_K2_per_mol_of_atoms": 1.75, "density_g_per_cm3": 13.69, "volume_Å3_per_atom": 17.01, "magnetic_order": "none", "formation_energy_with_spin_orbit_eV_per_atom": -0.859, "band_gap_with_spin_orbit_eV": 0.0, "states_at_fermi_level_with_spin_orbit_per_eV_per_atom": 0.75, "dimensions_of_bonding": 3, "is_polar": false, "nearest_neighbours_Å": {"Hf–Rh": 2.81, "Hf–Ru": 2.81}, "neighbours": {"Hf": "4 Ru at 2.81 Å, 4 Rh at 2.81 Å and 6 Hf at 3.24 Å", "Ru": "8 Hf at 2.81 Å and 6 Rh at 3.24 Å", "Rh": "8 Hf at 2.81 Å and 6 Ru at 3.24 Å"}, "lowest_mixture_of_other_formulas": [{"formula": "HfRh", "space_group": "Cmcm", "share_of_atoms": 0.5, "formation_energy_eV_per_atom": -0.946, "structure_is_by_analogy": true}, {"formula": "HfRu", "space_group": "Pm-3m", "share_of_atoms": 0.5, "formation_energy_eV_per_atom": -0.864, "structure_is_from": "the Materials Project"}], "energy_above_that_mixture_meV_per_atom": 54}, "notes_on_the_results": {"notes": ["No lower state came from starting with parallel or opposed spins. The first, coarse run had moments, which died in the relaxation."]}, "run_times": {"relaxation_and_ground_state": ["The learned potential PET-MAD, first guess at the structure, which DFT may not use (4 atoms): 11 s on 4 vCPUs (AMD EPYC).", "r²SCAN single point, 12 runs: from 6 s (4 atoms, 8×8×8 k-mesh, light settings) to 45 s (8 atoms, 256 k-points, spin-polarised, light settings) on 4 vCPUs (Intel Xeon), summing to 3.1 min.", "r²SCAN relaxation, 3 runs (4 atoms, 4 steps): from 17 s (8×8×8 k-mesh, spin-polarised) to 23 s (15×15×15 k-mesh) on 4 vCPUs (Intel Xeon), summing to 59 s.", "r²SCAN single point with band energies (4 atoms, 9×9×9 k-mesh, bands at 108 k-points): 8 s on 4 vCPUs (Intel Xeon).", "r²SCAN single point with density of states (4 atoms, 2,000 k-points): 19 s on 4 vCPUs (Intel Xeon).", "r²SCAN+SOC single point with density of states (4 atoms, 2,000 k-points): 6 s on 16 vCPUs (AMD EPYC).", "Together these used 20 vCPU-minutes."]}}